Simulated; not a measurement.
{"material": "amorphous Hf₅₄Ti₄₆ oxide", "family": "amorphous high-κ oxides", "design": {"base": "Ti", "second": "Hf", "second_percent": 54, "third": null, "third_percent": 0, "fourth": null, "fourth_percent": 0, "nitrogen": 0}, "nominal_atomic_percent": {"Hf": 18.0, "O": 66.67, "Ti": 15.33}, "method": "One cell of this glass, which learned potentials quenched from the melt and DFT then relaxed. One cell's values scatter about the glass's. Springs kept the hot anions from pairing. So fast a quench leaves more disorder than a real glass has, and the composition may really crystallise or unmix. VASP then calculated the cells in r²SCAN+rVV10 at one k-point, without spin. A cell counts as relaxed if no force is over 0.15 eV/Å. A learned potential proposes how the ions follow a strain or a field, and directions in which it slides are pinned. That can leave one cell's modulus a fifth too high. The moduli are Voigt's averages, an upper bound. Neighbours are counted within 1.32 times the cation's usual distance to its three nearest anions, and their means are over the cations. The mean bond length averages each kind of bond's median. The formation energy is from the elements' crystals and molecules, whose runs had their own cutoff and k-meshes, with no correction. The electrons' responses are plain r²SCAN's. The spectrum is of independent electrons on a finer mesh, with the empty bands raised by HSE06's shift. Tauc's line is fitted where α is 30,000 to 200,000 per cm, and no gap is given where it ends well below the cells' lowest transitions. The index is at 633 nm, from ε∞ in a finite field, with that spectrum's dispersion.", "check_against_measurements": {"summary": "Against measurements on dense films and bulk glasses of oxides and oxynitrides, this method's mean error, and its root-mean-square error in a change, were: density 1% low and 5% (45 cases); Young's modulus 18% low and 21% (29 cases); index 1% high and 3% (34 cases); dielectric constant κ 3% low and 37% (76 cases); Tauc gap 13% low and 23% (31 cases, and 1 with no value). Over amorphous materials of all sorts, they were 1% high and 2% for 50 bond lengths, and 1% high and 13% for 53 coordination numbers. No formation energy or thermal conductivity was compared.", "properties": {"density": {"bar": "met", "least_change_taken_as_resolved": "12%"}, "Young's modulus": {"bar": "missed, with an error in a change of 21% (23% among films), against a bar of 11% and 64% for predicting no change", "least_change_taken_as_resolved": "26%"}, "refractive index": {"bar": "missed, with an error in a change of 4.1% among films, against a bar of 3.5% and 19% for predicting no change", "least_change_taken_as_resolved": "7%"}, "dielectric constant κ": {"bar": "missed, with an error in a change of 37% (45% among films), against a bar of 15% and 90% for predicting no change", "least_change_taken_as_resolved": "57%"}, "Tauc gap": {"bar": "missed, with an error in a change of 23%, against a bar of 9% and 39% for predicting no change", "least_change_taken_as_resolved": "26%"}, "mean bond length": {"bar": "missed, with an error in a change of 2.7% among films, against a bar of 2% and 22% for predicting no change", "least_change_taken_as_resolved": "4%"}, "mean coordination number": {"bar": "missed, with an error in a change of 13% (15% among films), against a bar of 10% and 69% for predicting no change", "least_change_taken_as_resolved": "17%"}}}, "atoms_in_the_cell": {"Hf": 18, "O": 68, "Ti": 16}, "density_g_per_cm3": 7.001, "youngs_modulus_gpa": 138.788, "mean_coordination": 6.029, "mean_bond_length_angstrom": 2.028, "formation_energy_ev_per_atom": -3.528, "static_dielectric_constant": 22.725, "refractive_index": 2.241, "tauc_gap_ev": 4.162, "bulk_modulus_gpa": 128.191, "shear_modulus_gpa": 52.589, "electronic_dielectric_constant": 4.802, "hse06_gap_between_levels_at_gamma_ev": 4.316, "failures": [], "structure_from_the_learned_potential": {"cubic_cell_side_angstrom": 10.647, "positions_angstrom": {"Hf": [[9.125, 1.848, 3.851], [1.828, 2.731, 3.075], [5.046, 9.772, 9.026], [1.999, 7.224, 9.734], [3.767, 8.146, 6.52], [3.58, 0.143, 4.182], [8.22, 2.524, 8.855], [5.8, 2.426, 3.369], [9.151, 6.103, 10.043], [7.202, 7.99, 6.874], [0.664, 10.048, 5.12], [8.957, 7.119, 4.117], [1.977, 0.338, 7.883], [6.626, 9.447, 3.893], [9.715, 9.771, 9.659], [4.183, 4.893, 0.909], [3.921, 8.121, 2.358], [2.955, 3.574, 8.844]], "O": [[0.236, 9.648, 7.042], [3.171, 9.273, 8.368], [1.142, 3.172, 9.659], [9.345, 1.976, 10.602], [2.393, 7.081, 3.174], [9.329, 4.921, 1.073], [4.128, 3.045, 10.512], [0.124, 5.316, 5.912], [8.783, 8.053, 10.414], [7.921, 0.211, 3.099], [8.239, 8.285, 2.539], [7.513, 1.66, 7.031], [5.711, 4.063, 2.116], [6.099, 0.772, 9.224], [7.995, 5.497, 3.374], [5.836, 8.931, 2.056], [0.513, 6.371, 0.253], [1.217, 7.871, 5.429], [5.47, 5.367, 9.974], [3.775, 2.119, 3.37], [7.038, 2.588, 10.56], [2.188, 7.147, 7.656], [8.003, 2.878, 2.371], [2.384, 4.567, 1.929], [8.28, 10.238, 0.586], [9.652, 0.599, 5.344], [2.879, 5.417, 9.947], [7.339, 6.281, 0.722], [3.413, 6.277, 5.492], [5.967, 1.239, 1.632], [0.049, 6.016, 3.281], [1.959, 1.419, 1.336], [2.729, 10.058, 5.929], [2.111, 3.968, 7.038], [7.401, 2.497, 4.676], [7.706, 4.938, 6.046], [0.351, 3.3, 1.724], [5.372, 6.915, 7.22], [4.431, 8.783, 4.379], [1.095, 0.374, 9.783], [3.024, 9.997, 2.429], [9.644, 3.309, 6.928], [8.307, 9.276, 8.097], [10.207, 8.998, 3.784], [9.945, 0.996, 2.183], [0.488, 8.439, 9.093], [7.705, 6.414, 8.281], [0.245, 9.546, 0.969], [7.566, 9.779, 5.737], [6.006, 8.411, 10.026], [5.424, 9.294, 7.104], [10.358, 6.285, 8.319], [1.134, 1.575, 6.564], [5.538, 0.536, 4.297], [9.393, 0.816, 8.489], [8.986, 4.353, 9.007], [3.95, 0.149, 10.564], [2.242, 4.195, 4.582], [3.337, 1.662, 8.262], [9.241, 7.341, 6.187], [5.169, 3.587, 5.231], [7.067, 7.604, 4.801], [1.61, 0.831, 4.021], [2.855, 8.385, 0.481], [6.626, 3.676, 8.055], [4.761, 6.532, 1.708], [4.345, 4.572, 7.626], [0.087, 2.965, 4.278]], "Ti": [[0.517, 5.191, 1.681], [7.13, 8.117, 0.774], [3.619, 4.523, 5.922], [0.381, 7.684, 7.228], [9.55, 9.773, 2.164], [5.295, 1.65, 10.615], [1.641, 6.26, 4.507], [0.52, 2.107, 0.25], [9.292, 5.204, 7.105], [6.812, 3.392, 6.197], [2.292, 10.346, 0.685], [0.613, 3.315, 6.076], [5.973, 5.462, 8.353], [8.573, 0.174, 6.871], [7.972, 1.4, 1.166], [7.584, 4.766, 1.883]]}}, "structure_relaxed_by_dft": {"cubic_cell_side_angstrom": 10.631, "positions_angstrom": {"Hf": [[9.105, 1.85, 3.853], [1.816, 2.714, 3.058], [5.045, 9.77, 8.995], [2.006, 7.212, 9.709], [3.758, 8.14, 6.499], [3.578, 0.152, 4.179], [8.191, 2.514, 8.844], [5.777, 2.427, 3.375], [9.136, 6.091, 10.032], [7.196, 7.97, 6.864], [0.664, 10.048, 5.129], [8.941, 7.12, 4.103], [1.984, 0.331, 7.875], [6.609, 9.433, 3.889], [9.701, 9.755, 9.639], [4.172, 4.879, 0.916], [3.913, 8.107, 2.346], [2.975, 3.577, 8.826]], "O": [[0.248, 9.633, 7.057], [3.171, 9.235, 8.351], [1.153, 3.179, 9.629], [9.332, 1.969, 10.577], [2.376, 7.072, 3.156], [9.313, 4.921, 1.082], [4.116, 3.03, 10.506], [0.138, 5.313, 5.91], [8.785, 8.044, 10.417], [7.921, 0.214, 3.1], [8.231, 8.28, 2.537], [7.489, 1.658, 7.009], [5.699, 4.047, 2.111], [6.116, 0.775, 9.213], [7.975, 5.49, 3.374], [5.83, 8.93, 2.042], [0.522, 6.341, 0.235], [1.216, 7.873, 5.418], [5.457, 5.35, 9.962], [3.761, 2.111, 3.364], [7.026, 2.596, 10.561], [2.172, 7.124, 7.636], [8.003, 2.869, 2.364], [2.379, 4.554, 1.924], [8.285, 10.228, 0.589], [9.636, 0.608, 5.35], [2.888, 5.408, 9.928], [7.323, 6.276, 0.72], [3.396, 6.279, 5.494], [5.961, 1.233, 1.638], [0.031, 6.017, 3.29], [1.949, 1.414, 1.328], [2.727, 10.049, 5.93], [2.124, 3.949, 7.017], [7.391, 2.535, 4.666], [7.657, 4.942, 6.079], [0.352, 3.297, 1.705], [5.361, 6.916, 7.225], [4.426, 8.778, 4.366], [1.081, 0.374, 9.756], [3.042, 10.0, 2.413], [9.63, 3.306, 6.91], [8.309, 9.253, 8.084], [10.184, 9.001, 3.795], [9.939, 0.999, 2.19], [0.48, 8.405, 9.094], [7.704, 6.404, 8.283], [0.285, 9.542, 0.987], [7.564, 9.752, 5.723], [6.012, 8.408, 9.992], [5.422, 9.288, 7.072], [10.337, 6.273, 8.305], [1.136, 1.56, 6.544], [5.543, 0.542, 4.287], [9.363, 0.812, 8.467], [8.967, 4.341, 8.998], [3.943, 0.145, 10.53], [2.234, 4.201, 4.563], [3.351, 1.656, 8.246], [9.223, 7.313, 6.179], [5.138, 3.554, 5.226], [7.049, 7.586, 4.797], [1.606, 0.817, 4.005], [2.856, 8.368, 0.478], [6.605, 3.654, 8.064], [4.765, 6.514, 1.722], [4.351, 4.567, 7.602], [0.092, 2.954, 4.269]], "Ti": [[0.508, 5.191, 1.678], [7.119, 8.113, 0.773], [3.603, 4.518, 5.905], [0.376, 7.665, 7.219], [9.547, 9.766, 2.17], [5.277, 1.632, 10.607], [1.629, 6.254, 4.505], [0.519, 2.111, 0.228], [9.273, 5.198, 7.094], [6.774, 3.379, 6.198], [2.271, 10.318, 0.699], [0.616, 3.303, 6.06], [5.972, 5.457, 8.341], [8.556, 0.177, 6.856], [7.949, 1.405, 1.166], [7.562, 4.762, 1.88]]}}, "run_times": ["melt and quench on the learned potential PET-MAD-S 1.6, 4 runs (99 atoms): 3,570 to 4,562 s each on 4 vCPUs (Intel Xeon).", "r²SCAN+rVV10 relaxation in VASP, 6 runs (99 to 102 atoms): 502 to 2,725 s each on 16 vCPUs (AMD EPYC, Intel Xeon).", "r²SCAN response to a field in VASP, 4 runs (99 to 102 atoms): 987 to 1,456 s each on 16 vCPUs (AMD EPYC, Intel Xeon).", "r²SCAN+rVV10 force constants in VASP, 4 runs (99 to 102 atoms): 640 to 783 s each on 16 vCPUs (AMD EPYC, Intel Xeon).", "r²SCAN+rVV10 elastic constants in VASP, 6 runs (99 to 102 atoms): 1,094 to 4,251 s each on 16 vCPUs (AMD EPYC, Intel Xeon).", "HSE06 levels in VASP, 4 runs (99 to 102 atoms): 226 to 392 s each on 16 vCPUs (AMD EPYC, Intel Xeon).", "r²SCAN optical spectrum in VASP, 4 runs (99 to 102 atoms): 755 to 1,059 s each on 16 vCPUs (AMD EPYC, Intel Xeon).", "melt and quench on the learned potential PET-MAD-S 1.6 (with VASP's single points, to correct its pressure), 2 runs (102 atoms): 7,963 to 8,216 s each on 4 vCPUs (AMD EPYC)."]}